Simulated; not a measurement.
{"formula": "YNbO4", "space_group": "I4_1/a", "property": "point defect", "of": {"defect": "interstitial O"}, "method": {"name": "HSE06 supercell at one k-point, with the atoms held where r²SCAN left them after a search in PBEsol, and corrected for its size", "program": "VASP 6.6.1, with our DFT code for the band gap and the permittivities, and pydefect 0.10.1 for the correction", "known_error": "This sort of defect wasn't checked systematically, but donors' levels deeper than 0.1 eV were 0.3 eV from measured ones on average, and anion vacancies' 0.5 eV."}, "notes": ["Charges from +2 to −2 were calculated, in a supercell of 60 atoms whose images lie 9.9 Å apart. There, at one mean-value k-point, away from Γ, VASP relaxed 16 defect structures with PBEsol, and then, with r²SCAN, the best at each charge that the defect held. A relaxation stops, often at its first step in the second functional, once it is predicted to gain under 4 meV more in the first or 8 meV in the second, and that gain is counted. One that runs out of steps may have up to 50 meV left. The size correction (after Kumagai and Oba) uses a static permittivity of 14 to 21 by axis.", "Only its likeliest places were calculated, so a lower one may have been missed. Only the nearest neighbours are listed, so longer bonds may be left out.", "In such a compound of Nb, HSE06's gap may be too wide as well as too narrow, and the levels' depths err with it.", "The remaining notes are on the crystal's structure and ground state.", "A measured crystal that otherwise matches it is reported with a distortion to a lower symmetry, which the calculated one lacks.", "In a wide-gap oxide of Ti, V, Nb, Ta, Mo or W, the gap in r²SCAN is typically 0 to 15% below the measured edge of absorption, by our tests."], "caution": "Some of these results are doubtful; see the notes after them.", "structure": {"origin_choice": 2, "cell": {"a": 5.198, "c": 10.983}, "sites": [["Y", "4a", 0, 0.25, 0.125], ["Nb", "4b", 0, 0.25, 0.625], ["O", "16f", 0.1774, 0, 0.2853]], "relaxed_in": "r²SCAN", "starting_structure": "a calculated one from the Materials Project"}, "values": {"host_band_gap_eV": 5.46, "stable_charges": null, "transition_levels": [{"charges": "+2/0", "above_valence_band_eV": 0.9, "below_conduction_band_eV": 4.56}, {"charges": "0/-2", "above_valence_band_eV": 2.63, "below_conduction_band_eV": 2.83}]}, "ground_state": {"method": "r²SCAN", "program": "our DFT code", "energy_above_hull_meV_per_atom": 0, "magnetic_order": "none"}, "notes_on_the_results": {"notes": ["VASP then ran HSE06 on five of the defect's structures and on the perfect cell, with the atoms held. Those are the states that were stable in r²SCAN or might become so, and the hybrid hasn't tested any other charge. The valence-band top is the perfect cell's highest level, moved by r²SCAN's step from its k-point to the true top, and the gap of 5.5 eV is HSE06's by our DFT code.", "The study in r²SCAN has these doubts. A separate search, for the crystal's doping limits, found this defect lower, with a formation energy at the valence-band top of 12.87 eV at a charge of −3. So which charges are stable isn't settled, nor is any level or energy that this undercuts. The hybrid ran only on its structures, so a level beside a charge of −3 isn't settled here either.", "As the Fermi level rises through the gap, the defect's charge seems to go from +2 to 0, then −2. (+2/0) lies 0.90 eV above the valence-band top and 4.56 eV below the conduction-band bottom. It takes more than one electron at once (negative U), and there the charge +1 lies 0.21 eV higher. (0/−2) lies 2.63 eV above the valence-band top and 2.83 eV below the conduction-band bottom. It takes more than one electron at once (negative U), and there the charge −1 lies 0.26 eV higher.", "Counting from the valence-band top, the study from r²SCAN's energies, in the same gap, has (+2/+1) at 0.82 eV; (+1/0) at 0.95 eV; (0/−2) at 2.55 eV.", "At a charge of −2, it has 2 Nb at 2.06 to 2.10 Å, 4 O at 2.36 to 2.49 Å and 2 Y at 2.41 to 2.67 Å, and 2 O atoms have moved 0.5 to 0.7 Å away from it. At a charge of 0, it has 1 O at 1.49 Å. At a charge of +2, it has 2 O at 1.47 to 1.52 Å.", "At a charge of +1, HSE06 leaves a force of 2.3 eV/Å, net of any in the perfect cell, on an atom of a localised state that misses being stable by 0.21 eV, so that state might gain up to some tenths of an eV by relaxing.", "Another form of this crystal is 3 meV per atom lower, so this one may be unstable to a distortion that this supercell can't hold."]}, "run_times": {"this_property": ["Our DFT code, r²SCAN single point (12 atoms, 75 k-points): 5 s on 4 vCPUs (AMD EPYC).", "Our DFT code, HSE06 single point with band energies (12 atoms, 32 k-points, bands at 3 k-points): 29 s on 16 vCPUs (AMD EPYC).", "Our DFT code, r²SCAN single point with band energies (12 atoms, 128 k-points, bands at 4 k-points): 8 s on 4 vCPUs (AMD EPYC).", "Our DFT code, r²SCAN DFPT Γ-point phonons, permittivity and Born charges with their ground state (12 atoms, 75 k-points, further k-points of its own for the field's response): 14 s on 16 vCPUs (AMD EPYC).", "pydefect, finite-size charge corrections, 19 runs: 2 to 3 s each on 4 vCPUs (AMD EPYC), summing to 49 s.", "Its runs, timed or not, include those on the perfect crystal, and the semilocal search for the defect's structures."]}}